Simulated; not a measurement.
{"film": "CuAl2", "face": "θ-CuAl₂(101)", "precursor": "Cu(acac)2", "co_reactants": ["Al(N(CH3)2)3", "H2"], "abbreviations": {"Hacac": "acetylacetone (enol), C5H8O2", "acac": "acetylacetonate, C5H7O2"}, "about": "A calculated cycle of thermal atomic layer deposition (ALD), in growth on one face of the film itself, so it says nothing of nucleation on another material. Its values are calculated, and use a measurement only where they say so. The precursor and the process may never have been tried, and volatility wasn't calculated. * marks an adsorbed species, (g) a gas and (s) a solid. Formulas show which atoms are joined, and no multiple bonds.", "caveat": "In rev-vdW-DF2's tests of this slab with Cl, CO and an adatom, a finer k-mesh than the energies' moved an energy of adsorption by up to 0.03 eV (2.5%), a wider cell (where the site was the same) by 0.01 eV (1.1%), and more held layers by 0.11 eV (10.4%), where the percentages are of those energies' mean size. By rev-vdW-DF2's static energies this ending would take up more Al even at the film's Al-poor limit, so a lone fragment here binds to a face that would probably be partly covered. The film is taken to be this form of the crystal, though it may grow in another, or be amorphous.", "series": ["Thermal ALD on θ-CuAl₂(101) with Al(N(CH3)2)3 and then H2, in which the metal's precursor changes", "Thermal ALD on θ-CuAl₂(101) from Cu(acac)2, in which the co-reactant changes", "Thermal ALD from Cu(acac)2 and Al(N(CH3)2)3 and then H2, in which the film or its face changes"], "conditions": "Cu(acac)2 at 10 Pa for 2 s, then Al(N(CH3)2)3 at 100 Pa for 10 s, then H2 at 100 Pa for 10 s, each followed by 5 s in vacuum. Single Al(N(CH3)2)3 units are in equilibrium with larger molecules, which are taken to land as such units with no barrier.", "method": {"slab": "The slab was cut from the crystal at rev-vdW-DF2's lattice (a = 6.044, c = 4.870 Å), and is 6.3 Å thick, with its lowest 42% of atoms held and Al and Cu outermost. In rev-vdW-DF2 its surface energy is 20% above that of the lowest face that was tried, (001), at chemical potentials midway between those of the film's equilibria with its two neighbouring solids.", "dft": "Plane-wave PAW DFT in our DFT code. Each adsorbed fragment and each step was calculated alone on a slab about 11 to 14 Å wide. Learned potentials proposed poses and paths, and rev-vdW-DF2 gave the structures and the adsorbates' harmonic vibrations. r²SCAN+rVV10, optB88-vdW and RPBE are single points on those. optB88-vdW is close kin to rev-vdW-DF2, so their agreement shows little. RPBE has no dispersion, and can leave a molecule unbound on those structures, which acts as a false barrier to its landing, so its kinetics means little for bulky precursors.", "network": "The steps were listed by rule: the loss of each ligand, the scissions of small fragments, chosen transfers of H and of ligands, and the ways to volatile products. A step outside that list may be faster. A metal complex or silane that any of our cycles doses is taken only in the pose in which it lands, even where a step makes it on the face. Some have a form that is lower by 0.2 to about 2 eV, so such a step can be far too slow. A larger ligand breaks down only by the one or two routes that a rough search with the learned potential PET-MAD found easiest, and takes H in one order. That choice matters: for one Ru precursor, adding other cycles' carbon fragments cut the growth 7 to 600 times, and the precursor's own deposition thousands of times. The co-reactant by itself runs on all this cycle's steps, which depend on the precursor's ligands, so its own deposit, and whether growth counts as self-limited, can differ greatly between cycles on one face.", "rates": "Harmonic transition-state theory, on the adsorbates' own modes less a saddle's lowest, with those under 50 cm⁻¹ raised to that, and ideal gases with their full entropy. There's no tunnelling, and equivalent paths count once. Diffusion and a molecule's landing in its adsorbed state are assumed to have no barrier. An atom joins or leaves a solid, with no barrier, as a bare adatom. On a flat face a lone one usually lies well above the solid, so the last ligand may leave more easily at a real step or island. A metal atom can also do so with one of the face's O, as at a kink, and in a further run with one halogen. Either can give etching, which may or may not be real. Where DFT's layers of a compound film's own elements, or of Al or Zn, gather into islands, atoms also pass straight between those and the solids, which can speed etching as well as growth, though a step's values are a lone adatom's. Other atoms first have to leave theirs.", "simulation": "Our own mean-field rate equations, with 15 sites a nm² and nothing fitted to measurements, ran from the clean face for up to 100 cycles. Residues can go on building up for thousands, so even a growth that isn't marked as still changing may later fall, or stop. By-products never return, one with a metal, Si or B but no C or H leaves no faster than its vapour pressure in that functional allows (where it isn't also a reactant, and the calculated solids and 100 Pa of O2 can make it up; RPBE's is often many powers of ten above the others', and can give false etching), and the face keeps its structure. In a cycle, residues stay on top and block the face, and a solid that their chemical potentials favour is only noted. The precursor was also run by itself, on the steps that all its cycles on this face share, and once more with its metal's carbides, nitrides, oxides and phosphides free to grow and one atomic layer of the film within reach. Any carbon of its own can also become graphite, with no barrier, in a third such run, and in no other. In those three its own O, and its N except on a nitride, are crowded as its other fragments are. No other solid has a surface of its own, so the model can miss the growth of an oxide that ends a real window. The cycles ended sooner only where they repeated exactly, or were very slow to integrate. Any others are marked as still changing if their deposit varied by over 5% plus 0.005 atoms a nm² in the last 30, unless they swing. A swing's mean can depend on the time steps. The metal and each calculated compound of the film's two elements can grow, with no barrier to nucleation or to mixing, though a bare metal atom reaches a compound only through its pure solid, and one atomic layer of the earlier film can react in each cycle, or in the whole of a reactant's run by itself. Many windows rest on that depth. Bare foreign adatoms that are under 1e-20 a site name no solid, unless the face also holds islands of them, or bare carbon chains.", "crowding": "A fragment's binding weakens as in DFT's layers of it, or of one with the same two or more atoms other than H, and steeply beyond the densest, which a small cell can make too sharp for a large ligand. Any other, and NH3, is raised by the layer's spreading pressure times its van der Waals footprint, and if it's volatile by at most its binding. Any attraction in DFT's layers is left out, unless single atoms gather into islands. A gas with a calculated vapour pressure counts as volatile above 1e-4 Pa, a sharp switch that can itself start or stop the growth. Only this cycle's own layers lend their curves, so another cycle on this face may crowd the same fragment differently. A molecule that may lie on top of the layer takes almost no room, so one that evaporates slowly can pile up past a layer. A metal complex's saddle is raised as its reactants are, and any other by the mean of its two sides. There are no hydrogen bonds between unlike species, so NH3 and H2O are hindered too much. In 5678 of our rev-vdW-DF2 calculations of a fragment or a saddle in a layer of another, made after this rule was chosen, the mean rise was 0.52 eV, and 0.80 eV by this rule, whose mean error was 0.50 eV (77% of the rises' mean size). 40% of those layers were of O, CO, Cl or F, and 75% on pure metals. A full layer can jam, since a step's products need their whole size in it, which can give a false lack of growth. Growth can be very sensitive to those sizes: making one residue 7% smaller cut one cycle's a hundredfold, and giving fragments that differ only in H their own sizes, in place of one, moved some onsets by over 200 K, in several functionals alike. The model also assumes that H crowds only H, that bare metal atoms crowd only each other, that a co-reactant's own O, N, halogen, Si, B, Al or Zn species crowd only each other (but for O beside a halide or oxide precursor), and that all the rest crowd each other. In DFT's layers those groups do crowd each other. The assumption stands in for a real layer's defects and for reactions on top of it, so the groups' amounts can add up to more than a real face holds. One further run has a single group. Where a layer was calculated in two cells, and its lone fragment binds more strongly in the wider one than in the narrower, that gain is left out, as is any smaller repulsion."}, "checks_against_measurements": ["This model missed our pass mark against published processes (70% of each outcome right, and temperatures within 50 K, better than guessing their median and 75% in order). So did an earlier version, whose cases guided its changes. It ran at its own doses, on flat faces, and is fitted to no case, but wasn't built blind to any. Growth counted, self-limited or not, at any temperature that the paper tried, unless one foreign solid stayed favoured. The figures are rev-vdW-DF2's. Its new cases are too few for a pass. Of 6 processes that grew the metal, it grew it in 3, but all of those are just old cases with one more dose. In 6 that grew an oxide or a nitride, it grew no metal, but nothing else either. For 7 precursors, its temperatures of decomposition were a mean 219 K from the published ones (42% of the absolute temperature; +162 K with its sign), or 120 K (23%; +40 K) if their carbon can become graphite, against 85 K for guessing their median. Many of the published ones are only upper bounds, and one is disputed. On the old cases, which are no test of the changes, it grew the metal in 19 of the 24 that did (RPBE in 4, and rev-vdW-DF2 in 2 if every adsorbate crowds every other), and wrongly in 3 of the 11 that didn't. It was off by 78 K (16%; +58 K) in 18 lowest reported temperatures of growth, against 47 K for guessing, and by 267 K (50%; +255 K) in 8 of decomposition, or 126 K (24%; +37 K) with graphite, against 86 K. Temperatures outside 50 to 650 °C count as those ends, and without graphite 9 of the 15 precursors didn't decompose below 650 °C. Most of the processes that grew the metal burn the ligands of Ru, Rh or Ir, and none confirms the model's growth from a chloride, or of a silicide or an aluminide.", "The model also missed our pass mark on published processes for Co, Cu, Ni, Pt, W and four nitrides, with no silicide or aluminide among them. They were listed beforehand, but the model was then changed after runs on closely related cycles, and a few weren't calculated. In rev-vdW-DF2 it grew the metal in 13 of 15 that did (7 if every adsorbate crowds every other, and 4 in RPBE), though two of those were only a Cu precursor's own decomposition. The count stayed at 13 until more of nitrogen's steps were added, which made it 14, but that came after these results had been seen, so the gain is no test. It grew the metal in just 2 of 12 more that had been set aside as poorer tests. It grew a conducting nitride in 2 of 10 that did, and only from 450 °C. Of 28 that gave an oxide, another nitride or nothing, it wrongly grew the conductor in 11 (4 with that crowding), and nothing in 14. With O₂ or O₃ as the only co-reactant, all 12 processes of Co, Cu, Ni and W really gave oxides, but it gave the metal in 7. It was off by a mean 122 K (23% of the absolute temperature; +89 K with its sign) in 11 lowest reported temperatures of growth, most of all on the nitrides, against 79 K for guessing their median. In 11 temperatures of decomposition, many only bounds and none on Cu or Ni, it was off by 264 K (51%; +264 K), or 135 K (26%; +84 K) with graphite, against 66 K. Those figures count as 650 °C the 2 that didn't grow below that, and the 7 that didn't decompose (1 with graphite).", "Against the tabulated enthalpies of 26 whole reactions of 12 precursors (halides, carbonyls and RuO₄), for each molecule of precursor, the mean absolute error was 1.57 eV (47% of the mean size) in rev-vdW-DF2, 1.59 (47%) in r²SCAN+rVV10, 1.94 (57%) in optB88-vdW and 1.76 (52%) in RPBE. Every one was too far uphill in every method, so the methods' spread doesn't show this error. VASP repeated three of them in all but RPBE, and was a further 0.05 to 0.36 eV uphill (2% to 13% of the error). In rev-vdW-DF2, 93 differences between them of over 0.3 eV (5.1 on average) were 15% off, and 95% had the right sign. So rev-vdW-DF2 missed our pass mark (0.5 eV and 15%). For 3 that burn two precursors' ligands, the mean absolute error was 5.53 eV (8.9% of the mean size) in rev-vdW-DF2, 4.46 (7.1%) in r²SCAN+rVV10, 5.67 (9.1%) in optB88-vdW and 4.88 (7.8%) in RPBE. So rev-vdW-DF2 missed our pass mark (the same).", "Against 15 barriers of small molecules on Ru, Rh, Ir and NiAl, derived from measurements (three are those of functionals that match molecular beams, one of them RPBE), the mean absolute error was 0.41 eV (46% of the mean size) in rev-vdW-DF2, 0.50 (55%) in r²SCAN+rVV10, 0.35 (39%) in optB88-vdW and 0.16 (18%) in RPBE. On average rev-vdW-DF2 put the 7 from the gas 0.56 eV (77%) too low, the 5 splittings on the surface 0.29 eV (31%) too low and the 3 recombinations 0.28 eV (22%) too high. In rev-vdW-DF2, 29 differences between them of over 0.2 eV (0.87 on average) were 58% off, and 86% had the right sign. So rev-vdW-DF2 missed our pass mark (0.2 eV and 25%, with differences under 50% off and 85% right in sign). RPBE met it. Trends between faces are barely tested. No measured case had a halogen, a precursor or a large ligand, or was on Mo or a silicide.", "Against 9 binding energies of H, O and small molecules on Ru, Rh and Ir, derived from measurements, the mean absolute error was 0.33 eV (29% of the mean size) in rev-vdW-DF2, 0.49 (43%) in r²SCAN+rVV10, 0.33 (29%) in optB88-vdW and 0.29 (25%) in RPBE. In rev-vdW-DF2, all of them were too strong. RPBE's error is mostly that of NH₃ and two alkanes, which it binds too weakly or not at all. In rev-vdW-DF2, 7 differences between them of over 0.2 eV (0.61 on average) were 25% off, and 100% had the right sign. So rev-vdW-DF2 missed our pass mark (0.2 eV and 25%, with differences under 50% off and 85% right in sign). Trends between faces are barely tested. No measured case had a halogen, a precursor or a large ligand, or was on Mo or a compound."], "this_network": {"fragments": 89, "steps": {"with a saddle": 137, "with no saddle on their lowest proposed path": 3, "with an estimated top": 1}, "layers": 20}, "how_steps_are_given": "Each functional's list is the reaction energy and the barrier (electronic, in eV), and log10 of the rate constant per second at 200, 300 and 400 °C. All are for the bare face, and count from reactants that lie apart, so crowding changes them. A rate is the constant times each reactant's coverage, and a landing's is for one site at its dose's pressure. The bonds and the prefactor are rev-vdW-DF2's, and the prefactor goes with the electronic barrier at 300 °C. The lists of fastest steps rank only scissions, chosen transfers and desorption, and not additions or most other reverse steps, which may be faster.", "cycle": {"simulation": "rev-vdW-DF2's at 400 °C", "outcome": "no growth of CuAl2, with solid Al2O3 favoured; the co-reactant by itself, from the clean face, goes on depositing its own metal", "route": "A closed route for one unit of film, which doesn't run at any useful rate. It's pieced together from the commonest steps in any of that simulation's cycles, with a preference for taking up a co-reactant and for ordinary by-products.", "net": {"reaction": "Cu(acac)2(g) + 2 [Al(N(CH3)2)3]2(g) + 4 H2(g) → CuAl2(s) + 2 Al(N(CH3)2)2(acac)(g) + 8 HN(CH3)2(g)", "electronic energy, and free energy at 200, 300 and 400 °C with each gas at 1 bar, in eV": {"rev-vdW-DF2": [0.28, -2.51, -3.19, -3.85], "r²SCAN+rVV10": [0.47, -2.31, -2.99, -3.66], "optB88-vdW": [1.22, -1.56, -2.25, -2.91], "RPBE": [-2.72, -5.5, -6.19, -6.85]}, "by_other_methods": {"about": "Enthalpy at 298 K, partly from measurement. The gases and the solid's free atoms are in each method, in Gaussians, with rev-vdW-DF2's vibrations. The atoms condense by their elements' measured enthalpies of sublimation (CRC Handbook, 2000), and a compound forms from its elements in rev-vdW-DF2. It has no spin–orbit coupling, whose lowering of a heavy atom would put deposition further downhill. No rate or simulation uses it. Against the tabulated enthalpies of 12 reductions of gaseous halides and oxides by H₂, the mean absolute error was 0.46 eV (20% of the mean size) in ωB97M-V, 0.55 (23%) in ωB97M(2) and 0.35 (15%) in CCSD(T). So ωB97M-V missed our pass mark (0.5 eV and 15%). On the 26 reactions by which the slabs' methods were checked, the mean absolute error was 0.72 eV (21% of the mean size) in ωB97M-V, 0.85 (25%) in ωB97M(2) and 0.32 (9.4%) in CCSD(T). On the 3 that burn ligands, the mean absolute error was 1.68 eV (2.7% of the mean size) in ωB97M-V, 1.68 (2.7%) in ωB97M(2) and 0.32 (2.1%) in CCSD(T) (on the 1 that gave a value). No scored case had Rh or Ir.", "enthalpy_at_25_°C_eV": {"ωB97M-V": 1.55}}}, "doses": [{"dose": "Cu(acac)2", "sum": "7/5 CuAl2(s) + Cu(acac)2(g) → 4/5 Cu3Al(s) + 2 Al(acac)*", "steps": [{"step": "Cu(acac)2(g) → Cu(acac)2*", "rev-vdW-DF2": [-4.47, 0.0, 3.7, 3.7, 3.6], "r²SCAN+rVV10": [-4.61, 0.0, 3.7, 3.7, 3.6], "optB88-vdW": [-4.74, 0.0, 3.7, 3.7, 3.6], "RPBE": [-2.16, 0.0, 3.7, 3.7, 3.6]}, {"step": "Cu(acac)2* → Cu(acac)* + acac*, with no saddle by assumption", "note": "Many starts of Cu(acac)2* fell apart as they relaxed on the learned potential PET-MAD, so the simulation lets it split and rejoin with no saddle, beside any path that has one. DFT didn't test that.", "reaction_energy_eV": {"rev-vdW-DF2": -0.45, "r²SCAN+rVV10": -0.52, "optB88-vdW": -0.38, "RPBE": -0.81}}, {"step": "Cu(acac)* → Cu* + acac*", "note": "Its lowest proposed path had no saddle. Any further barrier is the height of a pose on that path over the lowest one.", "rev-vdW-DF2": [-0.21, 0.0, 13.0, 13.1, 12.9], "r²SCAN+rVV10": [-0.2, 0.0, 13.0, 13.1, 13.0], "optB88-vdW": [-0.21, 0.0, 13.0, 13.1, 13.1], "RPBE": [-0.24, 0.0, 12.7, 12.6, 12.6], "log10_prefactor": 13.1}, {"step": "Cu* → Cu(s)", "reaction_energy_eV": {"rev-vdW-DF2": 0.0, "r²SCAN+rVV10": 0.02, "optB88-vdW": -0.02, "RPBE": 0.13}}, {"step": "3/5 CuAl2(s) → 1/5 Cu3Al(s) + Al*", "times": "3/2", "reaction_energy_eV": {"rev-vdW-DF2": 0.17, "r²SCAN+rVV10": 0.07, "optB88-vdW": 0.18, "RPBE": 0.17}}, {"step": "Al* + acac* → Al(acac)*", "times": "2", "note": "Its top is the highest of several saddles.", "rev-vdW-DF2": [-0.12, 0.63, 6.3, 7.5, 8.3], "r²SCAN+rVV10": [-0.12, 0.85, 3.9, 5.5, 6.6], "optB88-vdW": [-0.15, 0.57, 7.0, 8.0, 8.7], "RPBE": [0.15, 0.74, 5.2, 6.5, 7.5], "bonds_at_the_saddle": "Al–O 2.24 Å", "log10_prefactor": 13.0}, {"step": "4 Cu(s) + Al* → Cu4Al(s)", "times": "1/4", "reaction_energy_eV": {"rev-vdW-DF2": -0.59, "r²SCAN+rVV10": -0.56, "optB88-vdW": -0.6, "RPBE": -0.64}}, {"step": "3 Cu4Al(s) + Al* → 4 Cu3Al(s)", "times": "1/12", "reaction_energy_eV": {"rev-vdW-DF2": -1.33, "r²SCAN+rVV10": -1.38, "optB88-vdW": -1.21, "RPBE": -1.22}}, {"step": "CuAl2(s) → CuAl(s) + Al*", "times": "1/2", "reaction_energy_eV": {"rev-vdW-DF2": 0.08, "r²SCAN+rVV10": -0.05, "optB88-vdW": 0.08, "RPBE": 0.08}}, {"step": "3/2 CuAl(s) → 1/2 Cu3Al(s) + Al*", "times": "1/3", "reaction_energy_eV": {"rev-vdW-DF2": 0.31, "r²SCAN+rVV10": 0.26, "optB88-vdW": 0.34, "RPBE": 0.3}}]}, {"dose": "Al(N(CH3)2)3", "sum": "12/5 CuAl2(s) + 2 [Al(N(CH3)2)3]2(g) + 2 Al(acac)* → 4/5 Cu3Al(s) + 2 Al(N(CH3)2)2(acac)(g) + 8 Al(N(CH3)2)*", "steps": [{"step": "[Al(N(CH3)2)3]2(g) → 2 Al(N(CH3)2)3*", "times": "2", "rev-vdW-DF2": [-2.9, 0.0, 4.7, 4.6, 4.3], "r²SCAN+rVV10": [-3.29, 0.0, 4.7, 4.6, 4.5], "optB88-vdW": [-2.97, 0.0, 4.7, 4.6, 4.5], "RPBE": [-0.58, 0.0, -1.5, -3.8, -5.4]}, {"step": "Al(N(CH3)2)3* → Al(N(CH3)2)2* + N(CH3)2*", "times": "4", "rev-vdW-DF2": [-0.05, 0.47, 8.3, 9.1, 9.7], "r²SCAN+rVV10": [-0.18, 0.5, 8.0, 8.9, 9.5], "optB88-vdW": [0.11, 0.47, 8.2, 9.1, 9.7], "RPBE": [0.03, 0.38, 9.2, 9.9, 10.4], "bonds_at_the_saddle": "Al–N 3.08 Å", "log10_prefactor": 13.3}, {"step": "Al(N(CH3)2)2* → Al(N(CH3)2)* + N(CH3)2*", "times": "4", "rev-vdW-DF2": [-0.12, 0.39, 9.3, 10.0, 10.5], "r²SCAN+rVV10": [-0.28, 0.49, 8.2, 9.1, 9.7], "optB88-vdW": [-0.08, 0.38, 9.4, 10.1, 10.5], "RPBE": [-0.19, 0.21, 11.3, 11.6, 11.9], "bonds_at_the_saddle": "Al–N 2.91 Å", "log10_prefactor": 13.4}, {"step": "Al(acac)* + N(CH3)2* → Al(N(CH3)2)(acac)*", "times": "2", "rev-vdW-DF2": [-0.56, 0.39, 10.2, 11.0, 11.5], "r²SCAN+rVV10": [-0.45, 0.43, 9.8, 10.6, 11.2], "optB88-vdW": [-0.68, 0.33, 10.8, 11.5, 12.0], "RPBE": [-0.5, 0.0, 13.0, 13.1, 13.1], "bonds_at_the_saddle": "Al–N 3.20 Å", "log10_prefactor": 14.4}, {"step": "Al(N(CH3)2)(acac)* + N(CH3)2* → Al(N(CH3)2)2(acac)*", "times": "2", "rev-vdW-DF2": [0.37, 0.53, 7.9, 8.9, 9.7], "r²SCAN+rVV10": [0.38, 0.53, 7.9, 8.9, 9.7], "optB88-vdW": [0.38, 0.53, 7.9, 8.9, 9.7], "RPBE": [0.09, 0.12, 12.2, 12.5, 12.7], "bonds_at_the_saddle": "Al–N 2.83 Å", "log10_prefactor": 13.6}, {"step": "Al(N(CH3)2)2(acac)* → Al(N(CH3)2)2(acac)(g)", "times": "2", "rev-vdW-DF2": [2.15, 2.15, -1.7, 2.1, 4.7], "r²SCAN+rVV10": [2.56, 2.56, -6.1, -1.5, 1.6], "optB88-vdW": [2.26, 2.26, -2.9, 1.1, 3.9], "RPBE": [0.22, 0.22, 13.0, 13.1, 13.1], "log10_prefactor": 21.0}, {"step": "3/5 CuAl2(s) → 1/5 Cu3Al(s) + Al*", "times": "4", "values": "as above"}, {"step": "Al* + N(CH3)2* → Al(N(CH3)2)*", "times": "4", "rev-vdW-DF2": [0.01, 0.54, 7.5, 8.5, 9.2], "r²SCAN+rVV10": [0.09, 0.79, 4.8, 6.3, 7.3], "optB88-vdW": [0.01, 0.51, 7.8, 8.7, 9.4], "RPBE": [0.0, 0.44, 8.6, 9.4, 10.0], "bonds_at_the_saddle": "Al–N 2.95 Å", "log10_prefactor": 13.3}]}, {"dose": "H2", "sum": "8/5 Cu3Al(s) + 8 Al(N(CH3)2)* + 4 H2(g) → 24/5 CuAl2(s) + 8 HN(CH3)2(g)", "steps": [{"step": "H2(g) → H2*", "times": "4", "rev-vdW-DF2": [-0.04, 0.0, 5.8, 5.7, 5.7], "r²SCAN+rVV10": [-0.04, 0.0, 5.8, 5.7, 5.7], "optB88-vdW": [-0.06, 0.0, 5.8, 5.7, 5.7], "RPBE": [0.01, 0.01, 5.8, 5.7, 5.7]}, {"step": "H2* → 2 H*", "times": "4", "rev-vdW-DF2": [-0.45, 0.68, 3.5, 4.6, 5.3], "r²SCAN+rVV10": [-0.78, 0.42, 6.2, 6.8, 7.3], "optB88-vdW": [-0.41, 0.79, 2.3, 3.6, 4.5], "RPBE": [-0.34, 0.83, 2.0, 3.3, 4.3], "bonds_at_the_saddle": "H–H 1.23 Å", "log10_prefactor": 10.6}, {"step": "Al(N(CH3)2)* + H* → Al* + HN(CH3)2*", "times": "8", "note": "Its top is the highest of several saddles.", "rev-vdW-DF2": [0.2, 0.2, 2.7, 4.4], "r²SCAN+rVV10": [0.23, 1.51, -1.3, 1.4, 3.4], "optB88-vdW": [0.23, 1.42, -0.3, 2.3, 4.1], "RPBE": [0.06, 1.18, 2.2, 4.3, 5.8], "bonds_at_the_saddle": "Al–N 1.89 Å, N–H 1.59 Å", "log10_prefactor": 14.7}, {"step": "HN(CH3)2* → HN(CH3)2(g)", "times": "8", "rev-vdW-DF2": [1.13, 1.13, 5.5, 7.3, 8.6], "r²SCAN+rVV10": [1.36, 1.36, 3.1, 5.4, 7.0], "optB88-vdW": [1.16, 1.16, 5.2, 7.1, 8.4], "RPBE": [0.45, 0.45, 12.7, 13.1, 13.1], "log10_prefactor": 17.3}, {"step": "1/5 Cu3Al(s) + Al* → 3/5 CuAl2(s)", "times": "8", "reaction_energy_eV": {"rev-vdW-DF2": -0.17, "r²SCAN+rVV10": -0.07, "optB88-vdW": -0.18, "RPBE": -0.17}}]}]}, "competing_reactions": {"fastest_steps_of_each_reactant_and_ligand": {"Cu(acac)2*": [{"step": "Cu(acac)2* → Cu(acac)* + acac*", "note": "Its lowest proposed path had no saddle. Any further barrier is the height of a pose on that path over the lowest one. In DFT further bonds parted beyond its top.", "rev-vdW-DF2": [-0.45, 0.0, 13.0, 13.1, 13.1], "r²SCAN+rVV10": [-0.52, 0.0, 13.0, 13.1, 13.1], "optB88-vdW": [-0.38, 0.0, 13.0, 13.1, 13.1], "RPBE": [-0.81, 0.0, 13.0, 13.1, 13.1], "log10_prefactor": 13.1}, {"step": "Cu(acac)2* → Cu(CH3C(O)CHC(CH2)O)(acac)* + H*", "rev-vdW-DF2": [0.23, 0.77, 5.1, 6.2, 7.0], "r²SCAN+rVV10": [0.02, 0.74, 5.3, 6.4, 7.2], "optB88-vdW": [0.28, 0.79, 4.8, 6.0, 6.9], "RPBE": [0.52, 1.01, 2.4, 4.1, 5.2], "bonds_at_the_saddle": "C–H 1.75 Å", "log10_prefactor": 13.0}, {"step": "Cu(acac)2* + H* → Cu(acac)* + Hacac*", "note": "Its top isn't a converged saddle, but is held where a learned potential's was.", "rev-vdW-DF2": [0.51, -0.8, 1.6, 3.3], "r²SCAN+rVV10": [0.61, 1.5, -2.5, 0.2, 2.1], "optB88-vdW": [0.57, 1.44, -1.8, 0.8, 2.6], "RPBE": [0.54, 1.49, -2.4, 0.3, 2.2], "log10_prefactor": 13.4}, {"step": "Cu(acac)2* → Cu(acac)2(g)", "rev-vdW-DF2": [4.47, 4.47, -28.4, -20.1, -14.4], "r²SCAN+rVV10": [4.61, 4.61, -29.8, -21.4, -15.4], "optB88-vdW": [4.74, 4.74, -31.2, -22.5, -16.4], "RPBE": [2.16, 2.16, -3.7, 0.2, 2.9], "log10_prefactor": 19.2}], "Al(N(CH3)2)3*": [{"step": "Al(N(CH3)2)3* → Al(N(CH3)2)2* + N(CH3)2*", "values": "as above"}, {"step": "Al(N(CH3)2)3* → Al(N(CH3)2)3(g)", "rev-vdW-DF2": [2.4, 2.4, -5.8, -1.6, 1.4], "r²SCAN+rVV10": [2.7, 2.7, -9.1, -4.2, -0.9], "optB88-vdW": [2.5, 2.5, -7.0, -2.5, 0.6], "RPBE": [0.72, 0.72, 12.1, 13.1, 13.1], "log10_prefactor": 19.5}], "H2*": [{"step": "H2* → H2(g)", "rev-vdW-DF2": [0.04, 0.04, 11.5, 11.4, 11.4], "r²SCAN+rVV10": [0.04, 0.04, 11.6, 11.5, 11.4], "optB88-vdW": [0.06, 0.06, 11.4, 11.3, 11.3], "RPBE": [-0.01, 0.0, 12.1, 11.9, 11.7], "log10_prefactor": 11.8}, {"step": "H2* → 2 H*", "values": "as above"}], "acac*": [{"step": "acac* → CH3CCHC(CH3)O* + O*", "rev-vdW-DF2": [-0.79, 0.41, 7.7, 8.3, 8.8], "r²SCAN+rVV10": [-0.97, 0.46, 7.2, 7.9, 8.4], "optB88-vdW": [-0.95, 0.36, 8.2, 8.8, 9.1], "RPBE": [0.22, 1.1, 0.3, 2.3, 3.6], "bonds_at_the_saddle": "C–O 1.94 Å", "log10_prefactor": 12.0}, {"step": "acac* → CH3C(O)CHC(CH2)O* + H*", "rev-vdW-DF2": [0.11, 1.04, 2.7, 4.3, 5.5], "r²SCAN+rVV10": [0.02, 1.05, 2.6, 4.2, 5.4], "optB88-vdW": [0.16, 1.06, 2.5, 4.1, 5.3], "RPBE": [0.54, 1.29, 0.1, 2.1, 3.6], "bonds_at_the_saddle": "C–H 1.70 Å", "log10_prefactor": 13.5}], "N(CH3)2*": [{"step": "N(CH3)2* → CH3NCH2* + H*", "rev-vdW-DF2": [0.49, 1.55, -1.5, 1.1, 3.0], "r²SCAN+rVV10": [0.46, 1.64, -2.4, 0.3, 2.3], "optB88-vdW": [0.47, 1.54, -1.4, 1.2, 3.0], "RPBE": [0.62, 1.59, -1.9, 0.8, 2.7], "bonds_at_the_saddle": "C–H 1.85 Å", "log10_prefactor": 14.7}]}, "the_precursor_alone": {"about": "One dose and purge of the precursor on the clean face at 400 °C, in rev-vdW-DF2's simulation.", "gases_given_off_less_taken_up_per_nm2": {"H2(g)": 4.8, "Cu(acac)2(g)": -2.5, "CH3CCH(g)": 0.4, "C2H2(g)": 0.36, "CH3CHCHC(CH3)O(g)": 0.34, "C2H4(g)": 0.0052}, "left_on_each_nm2": {"O*": 5.3, "Al*": 3.0, "CHCC*": 2.9, "Al(acac)*": 2.2, "Cu*": 2.0, "CH3CCHCCH2*": 0.37}, "one_of_its_routes": "CuAl2(s) + Cu(acac)2(g) → 2 Al(acac)* + 2 Cu*", "steps": [{"step": "Cu(acac)2(g) → Cu(acac)2*", "values": "as above"}, {"step": "Cu(acac)2* → Cu(acac)* + acac*, with no saddle by assumption", "values": "as above"}, {"step": "Cu(acac)* → Cu* + acac*", "values": "as above"}, {"step": "1/2 CuAl2(s) → 1/2 Cu(s) + Al*", "times": "2", "reaction_energy_eV": {"rev-vdW-DF2": 0.27, "r²SCAN+rVV10": 0.19, "optB88-vdW": 0.28, "RPBE": 0.27}}, {"step": "Al* + acac* → Al(acac)*", "times": "2", "values": "as above"}, {"step": "Cu(s) → Cu*", "reaction_energy_eV": {"rev-vdW-DF2": 0.0, "r²SCAN+rVV10": -0.02, "optB88-vdW": 0.02, "RPBE": -0.13}}]}, "by_thermodynamics": {"about": "Each reactant's most favourable overall reaction by itself or with the film, whatever its rate, among the calculated solids and this network's gases, by rev-vdW-DF2's free energy at 300 °C.", "Cu(acac)2": {"reaction": "17 CuAl2(s) + Cu(acac)2(g) → 4/3 Al2O3(s) + 10/3 Al4C3(s) + 18 CuAl(s) + 7 H2(g)", "electronic energy, and free energy at 200, 300 and 400 °C with each gas at 1 bar, in eV": {"rev-vdW-DF2": [-17.34, -20.57, -20.88, -21.2], "r²SCAN+rVV10": [-19.8, -23.02, -23.34, -23.66], "optB88-vdW": [-19.95, -23.18, -23.49, -23.81], "RPBE": [-11.14, -14.36, -14.67, -14.99]}, "agreement": "The functionals agree on the sign at 300 °C, where they differ by up to 8.82 eV, or 43% of its mean size."}, "Al(N(CH3)2)3": {"reaction": "20 CuAl2(s) + [Al(N(CH3)2)3]2(g) → 4 Al4C3(s) + 20 CuAl(s) + 6 AlN(s) + 18 H2(g)", "electronic energy, and free energy at 200, 300 and 400 °C with each gas at 1 bar, in eV": {"rev-vdW-DF2": [-13.67, -25.61, -27.24, -28.9], "r²SCAN+rVV10": [-15.95, -27.9, -29.53, -31.19], "optB88-vdW": [-16.88, -28.82, -30.45, -32.11], "RPBE": [-7.73, -19.67, -21.3, -22.96]}, "agreement": "The functionals agree on the sign at 300 °C, where they differ by up to 9.15 eV, or 34% of its mean size."}, "H2": "none"}, "decomposition_in_the_gas": {"method": "Single points in Gaussian bases in our DFT code, on PBE0-D3(BJ) structures, for the single steps that a search with the learned potential OrbMol-v2 found likeliest. Saddles have transition-state theory's rates, and bonds that break without one a ceiling, from rejoining at every collision. The rates are for 10 Pa of the vapour in 100 Pa of N2, and are forward ones alone, so less is lost where the products rejoin. Surfaces, chains and routes of several steps aren't counted, and can be far faster. Against 5 measured rates of silanes' and aluminium alkyls' eliminations at high pressure, the rates were off by a mean factor of 18.1 in ωB97M-V, 19.8 in PBE0-D3(BJ) and 86.0 in r²SCAN-D4. As free-energy barriers, in ωB97M-V, 8 differences between them of over 0.2 eV (0.68 on average) were 29% off, and 100% had the right sign. So ωB97M-V missed our pass mark (tenfold, with differences under 50% off and 85% right in sign). No transition metal's rate was checked, nor the slowing at low pressure. These rates aren't in the simulation.", "Cu(acac)2": {"fastest_at_400_°C": "Cu(acac)2 → Cu(acac) + acac", "log10 of a ceiling on the calculated channels' forward rate per second at 200, 300 and 400 °C": {"ωB97M-V": [-11.2, -6.0, -2.1], "PBE0-D3(BJ)": [-11.6, -6.8, -3.0], "r²SCAN-D4": [-8.2, -4.2, -1.4], "ωB97M(2)": [-9.2, -4.1, -0.4]}}, "Al(N(CH3)2)3": {"fastest_at_400_°C": "Al(N(CH3)2)3 → AlH(N(CH3)2)2 + CH3NCH2", "doubts": ["These are the rates of the route through single Al(N(CH3)2)3 alone, and neither the vapour's rate nor a ceiling on it: at 300 °C it's mostly oligomers, which may decompose far faster by themselves.", "Some of these results are doubtful; see the notes after them."], "log10 of the calculated channels' forward rate per second at 200, 300 and 400 °C": {"ωB97M-V": [-10.5, -5.0, -1.2], "PBE0-D3(BJ)": [-9.6, -4.3, -0.5], "r²SCAN-D4": [-8.3, -3.2, 0.4], "ωB97M(2)": [-10.5, -5.0, -1.2], "CCSD(T)": [-10.8, -5.3, -1.4]}, "notes_on_the_results": {"doubts": ["The splitting of Al2(N(CH3)2)6 isn't counted as decomposition. In ωB97M-V, under 0.1% of the formula units in 10 Pa are single Al(N(CH3)2)3 at 100 °C, and 16.8% at 400 °C. The total lacks their reactions with each other, and the oligomers' own channels."]}}, "H2": {"fastest_at_400_°C": "H2 → 2 H", "log10 of a ceiling on the calculated channels' forward rate per second at 200, 300 and 400 °C": {"ωB97M-V": [-39.8, -31.6, -25.8], "PBE0-D3(BJ)": [-38.0, -30.1, -24.5], "r²SCAN-D4": [-39.4, -31.3, -25.6], "ωB97M(2)": [-39.8, -31.6, -25.8], "CCSD(T)": [-40.2, -31.9, -26.1]}}}}, "simulated_growth": {"about": "Simulated every 25 °C. Growth is the metal's atoms a nm² in the last cycle, and counts from 0.15. It's unlimited, as in chemical vapour deposition, if it's over 30 or if a dose of the precursor by itself still deposits over a quarter as much after 200 to 1,900 s of it, on the shared steps, which lack any traps or routes that this cycle's add. That deposit may then still be changing, by tenfold or more. What one reactant deposits otherwise is named at about that share, and etching is a net loss of the metal. Such rates assume an endless supply of gas. Self-limited growth needn't be saturated, since the cycle may clear the residues that stop a reactant by itself. A window is where growth is self-limited, the metal's share of the deposit is within 9 at.% of the film's, the precursor doesn't go on depositing with its residues, and no foreign solid is named. One is named only if it's favoured at the end of every dose (in unlimited growth, of the precursor's), among the elements and the incomplete set of compounds, nearly all binary, that were calculated. The face also has to hold over one atom a nm² of each of its foreign elements, even if only in whole ligands, so a solid may be favoured within a window too. Of several, the one that gains most for each of its atoms is named, though another may be more stable. Where the cycles swing, and no solid passes that test in all of them, one that passes it in over half of them is named. All four functionals put every checked deposition from a halide, a carbonyl or RuO4 too far uphill, by about half of its enthalpy's mean size, so a lack of growth, or etching, may be false even where they agree.", "doubt": "Any metal from the precursor by itself grows at this compound face's rates, though it would soon cover the face, so such growth may be false. As the precursor lands, a ligand already lets go of much of its hold on the metal, so its binding includes that, and its first barriers aren't those of the whole molecule. Whether a search finds such a form is partly chance, and can make similar precursors' binding differ by over 2 eV. The precursor's carbon has no sink in the model's main runs, so any that stays shuts the face, and limits the growth by assumption. A lack of deposition by the precursor alone, or a window's upper end, is therefore no sign that it's stable. In the other limit, if its carbon can also become graphite with no barrier, which may be too easy, the precursor alone still stops up to 650 °C in rev-vdW-DF2. Other residues, or fragments that don't reach bare C, can still shut the face, so that is no sign of stability either. At 275 °C in RPBE the cycles don't settle, but swing, and their mean is given. Such swings need the model's uniform layer, and may not be real. Near or below the simulated amounts of Cu* and O*, DFT's layers rebuild the face or react, so their saturation is unsure, and a real face may go on reacting.", "rev-vdW-DF2": {"outcomes": {"50 to 75 °C": "no growth of CuAl2, with solid Al2O3 favoured", "100 to 125 °C": "no growth of CuAl2, with solid C favoured", "150 °C": "no growth of CuAl2, with solid Al2O3 favoured", "175 °C": "no growth of CuAl2, with solid C favoured", "200 to 300 °C": "no growth of CuAl2, with solid C favoured; the co-reactant by itself, from the clean face, goes on depositing its own metal", "325 to 525 °C": "no growth of CuAl2, with solid Al2O3 favoured; the co-reactant by itself, from the clean face, goes on depositing its own metal", "550 °C": "growth, off the film's composition, with solid Al2O3 favoured; the co-reactant by itself, from the clean face, goes on depositing its own metal", "575 °C": "the cycles deposit an excess of the co-reactant's metal, off the film's composition, with solid Al2O3 favoured; the co-reactant by itself, from the clean face, goes on depositing its own metal", "600 to 650 °C": "the cycles deposit an excess of the co-reactant's metal, off the film's composition, with solid Al2O3 favoured; a dose converts or removes nearly all of the main solid within reach, so the amounts may depend on that assumed depth; the co-reactant by itself, from the clean face, goes on depositing its own metal"}, "°C": [100, 150, 200, 250, 300, 350, 400], "Cu in a cycle": [0, 0, 0, 0, 0.011, 0, 0], "Al in a cycle": [0, 0, 0, 0, 0, 0, 0], "Cu from the precursor alone, with no sink for its carbon": [0, 0, 0, 0, 0, 0, 0], "Cu from the precursor alone, if its residues can form solids, and its carbon graphite, with no barrier": [0, 0, 0, 0, 0.0072, 0.017, 0], "atoms from Al(N(CH3)2)3 alone, in one dose after a long exposure of the clean face": [0, 0, 0.28, 3.8, 34, 400, 3700], "still_changing_in_the_last_cycle": "300 °C", "C left in broken ligands by its first dose": [11, 11, 11, 11, 11, 11, 10], "at_400_°C_where_the_cycles_give_no_growth": {"left_on_each_nm2": {"O*": 15, "Cu*": 6.5}, "most_limiting_step": "None was found within a few cycles, but making Al(N(CH3)2)* + acac* → Al(N(CH3)2)(acac)* ten times faster both ways helps later. Over the last 20 of 200 more cycles the mean growth is 0.00013 with that haste, and 7.8e-05 without. No other step was followed so long."}}, "r²SCAN+rVV10": {"outcomes": {"50 to 150 °C": "no growth of CuAl2, with solid Al2O3 favoured", "175 to 200 °C": "no growth of CuAl2, with solid C favoured", "225 to 325 °C": "no growth of CuAl2, with solid C favoured; the co-reactant by itself, from the clean face, goes on depositing its own metal", "350 to 575 °C": "no growth of CuAl2, with solid Al2O3 favoured; the co-reactant by itself, from the clean face, goes on depositing its own metal", "600 to 625 °C": "growth, off the film's composition, with solid Al2O3 favoured; the co-reactant by itself, from the clean face, goes on depositing its own metal", "650 °C": "the cycles deposit an excess of the co-reactant's metal, off the film's composition, with solid Al2O3 favoured; the co-reactant by itself, from the clean face, goes on depositing its own metal"}, "°C": [100, 150, 200, 250, 300, 350, 400], "Cu in a cycle": [0, 0, 0.013, 0, 0.013, 0, 0], "Al in a cycle": [0, 0, -0.047, 0, 0, 0, 0], "Cu from the precursor alone, with no sink for its carbon": [0, 0, 0, 0, 0, 0, 0], "Cu from the precursor alone, if its residues can form solids, and its carbon graphite, with no barrier": [0, 0, 0, 0, 0, 0.0082, 0], "atoms from Al(N(CH3)2)3 alone, in one dose after a long exposure of the clean face": [0, 0, 0.059, 1.9, 24, 270, 2300], "still_changing_in_the_last_cycle": "200 and 325 °C", "earlier_cycles_that_did_grow_where_the_last_doesn't,_if_ten_or_more": {"325 °C": 14, "350 °C": 11}, "C left in broken ligands by its first dose": [10, 10, 11, 11, 11, 11, 11], "at_400_°C_where_the_cycles_give_no_growth": {"left_on_each_nm2": {"O*": 15, "Cu*": 6.5}}}, "optB88-vdW": {"outcomes": {"50 to 75 °C": "no growth of CuAl2, with solid Al2O3 favoured", "100 to 200 °C": "no growth of CuAl2, with solid C favoured", "225 to 300 °C": "no growth of CuAl2, with solid C favoured; the co-reactant by itself, from the clean face, goes on depositing its own metal", "325 to 550 °C": "no growth of CuAl2, with solid Al2O3 favoured; the co-reactant by itself, from the clean face, goes on depositing its own metal", "575 to 600 °C": "the cycles deposit an excess of the co-reactant's metal, off the film's composition, with solid Al2O3 favoured; a dose converts or removes nearly all of the main solid within reach, so the amounts may depend on that assumed depth; the co-reactant by itself, from the clean face, goes on depositing its own metal", "625 to 650 °C": "the cycles deposit an excess of the co-reactant's metal, off the film's composition, with solid AlN favoured; a dose converts or removes nearly all of the main solid within reach, so the amounts may depend on that assumed depth; the co-reactant by itself, from the clean face, goes on depositing its own metal"}, "°C": [100, 150, 200, 250, 300, 350, 400], "Cu in a cycle": [0, 0, 0.0091, 0, 0.011, 0, 0], "Al in a cycle": [0, 0, -0.029, 0, 0, 0, 0], "Cu from the precursor alone, with no sink for its carbon": [0, 0, 0, 0, 0, 0, 0], "Cu from the precursor alone, if its residues can form solids, and its carbon graphite, with no barrier": [0, 0, 0, 0, 0.0073, 0.016, 0], "atoms from Al(N(CH3)2)3 alone, in one dose after a long exposure of the clean face": [0, 0, 0.15], "still_changing_in_the_last_cycle": "200 to 225 and 300 °C", "where_the_layer_swings_from_cycle_to_cycle_so_that_the_last_ones'_mean_is_given": "575 to 600 °C", "C left in broken ligands by its first dose": [11, 11, 11, 11, 11, 11, 8.5], "at_400_°C_where_the_cycles_give_no_growth": {"left_on_each_nm2": {"O*": 15, "Cu*": 6.5}, "most_limiting_step": "None was found within a few cycles, but making Al(N(CH3)2)* + acac* → Al(N(CH3)2)(acac)* ten times faster both ways helps later. Over the last 20 of 200 more cycles the mean growth is 7.7e-05 with that haste, and 4.6e-05 without. No other step was followed so long."}}, "RPBE": {"outcomes": {"50 to 75 °C": "no growth of CuAl2, with solid Al2O3 favoured", "100 to 325 °C": "no growth of CuAl2, with solid C favoured", "350 °C": "no growth of CuAl2, with solid Al2O3 favoured", "375 to 500 °C": "no growth of CuAl2, with solid Al2O3 favoured; the co-reactant by itself, from the clean face, goes on depositing its own metal", "525 to 550 °C": "growth, off the film's composition, with solid Al2O3 favoured; the co-reactant by itself, from the clean face, goes on depositing its own metal", "575 to 600 °C": "the cycles deposit an excess of the co-reactant's metal, off the film's composition, with solid Al2O3 favoured; the co-reactant by itself, from the clean face, goes on depositing its own metal", "625 to 650 °C": "the cycles deposit an excess of the co-reactant's metal, off the film's composition, with solid Al2O3 favoured; a dose converts or removes nearly all of the main solid within reach, so the amounts may depend on that assumed depth; the co-reactant by itself, from the clean face, goes on depositing its own metal"}, "°C": [100, 150, 200, 250, 300, 350, 400], "Cu in a cycle": [0, 0, 0, 0, 0, 0.0055, 0], "Al in a cycle": [0, 0, 0, -0.011, -0.0057, 0, 0], "Cu from the precursor alone, with no sink for its carbon": [0, 0, 0, 0, 0, 0.011, 0.011], "Cu from the precursor alone, if its residues can form solids, and its carbon graphite, with no barrier": [0, 0, 0, 0, 0, 0.016, 0.013], "atoms from Al(N(CH3)2)3 alone, in one dose after a long exposure of the clean face": [0, 0, 0, 0, 0, 0.063, 1.2], "still_changing_in_the_last_cycle": "250, 300 and 350 °C", "earlier_cycles_that_did_grow_where_the_last_doesn't,_if_ten_or_more": {"375 °C": 11}, "where_the_layer_swings_from_cycle_to_cycle_so_that_the_last_ones'_mean_is_given": "275 and 525 °C", "C left in broken ligands by its first dose": [3.1, 11, 11, 11, 11, 11, 11], "at_400_°C_where_the_cycles_give_no_growth": {"left_on_each_nm2": {"Cu*": 6.5}}}, "rev-vdW-DF2, if every adsorbate crowds every other": {"50 to 200 °C": "no growth of CuAl2, with solid Al2O3 favoured", "225 to 375 °C": "no growth of CuAl2, with solid C favoured", "400 to 425 °C": "no growth of CuAl2, with solid Al2O3 favoured", "450 to 650 °C": "no growth of CuAl2, with solid Al2O3 favoured; the co-reactant by itself, from the clean face, goes on depositing its own metal"}}, "one_simulated_cycle": {"about": "Cycle 100 of rev-vdW-DF2's simulation at 400 °C, on each nm². Only the largest amounts are given.", "doses": [{"dose": "Cu(acac)2", "gases_given_off_less_taken_up": {}, "left_after_its_purge": {"O*": 15, "Cu*": 6.5}, "change_in_solids": {}}, {"dose": "Al(N(CH3)2)3", "gases_given_off_less_taken_up": {"Al(N(CH3)2)3(g)": 1.0, "[Al(N(CH3)2)3]2(g)": -0.51}, "left_after_its_purge": {"O*": 15, "Cu*": 6.5}, "change_in_solids": {}}, {"dose": "H2", "gases_given_off_less_taken_up": {}, "left_after_its_purge": {"O*": 15, "Cu*": 6.5}, "change_in_solids": {}}]}, "simulated_window_up_to_400_°C": {"rev-vdW-DF2": "none", "r²SCAN+rVV10": "none", "optB88-vdW": "none", "RPBE": "none", "agreement": "No functional has one.", "rev-vdW-DF2, if every adsorbate crowds every other": "none"}}